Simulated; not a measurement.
{"formula": "Sr3ZnPtO6", "space_group": "R-3c", "property": "point defect", "of": {"defect": "Zn on Sr's site"}, "method": {"name": "HSE06 supercell at one k-point, with the atoms held where r²SCAN left them after a search in PBEsol, and corrected for its size", "program": "VASP 6.6.1, with our DFT code for the band gap and the permittivities, and pydefect 0.10.1 for the correction", "known_error": "This sort of defect wasn't checked systematically, but donors' levels deeper than 0.1 eV were 0.3 eV from measured ones on average, and anion vacancies' 0.5 eV; it binds localised holes less deeply than our study in r²SCAN, by up to 2 eV in the widest gaps."}, "notes": ["Charges from +2 to −2 were calculated, in a supercell of 66 atoms whose images lie 9.6 Å apart. There, at one mean-value k-point, away from Γ, VASP relaxed 20 defect structures with PBEsol, and then, with r²SCAN, the best at each charge that the defect held. A relaxation stops, often at its first step in the second functional, once it is predicted to gain under 4 meV more in the first or 8 meV in the second, and that gain is counted. One that runs out of steps may have up to 50 meV left. The size correction (after Kumagai and Oba) uses a static permittivity of 12.9 to 13.5 by axis.", "An electron that might trap itself beside it wasn't sought. Only the nearest neighbours are listed, so longer bonds may be left out.", "In such a compound of Pt, HSE06's gap may be too wide as well as too narrow, and the levels' depths err with it.", "The remaining notes are on the crystal's structure and ground state.", "In our tests on compounds of Rh, Ir, Pd, Pt or Au with oxygen or a halogen, the gap in r²SCAN was typically 30 to 50% narrower than HSE06's, which may itself be too wide."], "caution": "Some of these results are doubtful; see the notes after them.", "structure": {"cell": {"a": 9.602, "c": 11.245}, "sites": [["Sr", "18e", 0.3644, 0, 0.25], ["Zn", "6a", 0, 0, 0.25], ["Pt", "6b", 0, 0, 0], ["O", "36f", 0.0202, 0.1727, 0.3861]], "relaxed_in": "r²SCAN", "starting_structure": "a measured one from the Crystallography Open Database"}, "values": {"host_band_gap_eV": 4.39, "stable_charges": null, "transition_levels": [{"charges": "+1/0", "above_valence_band_eV": 0.33, "below_conduction_band_eV": 4.06}, {"charges": "0/-1", "above_valence_band_eV": null, "below_conduction_band_eV": null}, {"charges": "-1/-2", "above_valence_band_eV": null, "below_conduction_band_eV": null}]}, "ground_state": {"method": "r²SCAN", "program": "our DFT code", "energy_above_hull_meV_per_atom": 0, "magnetic_order": "none"}, "notes_on_the_results": {"notes": ["VASP then ran HSE06 on four of the defect's structures and on the perfect cell, with the atoms held. Those are the states that were stable in r²SCAN or might become so, and the hybrid hasn't tested any other charge. The valence-band top is the perfect cell's highest level, moved by r²SCAN's step from its k-point to the true top, and the gap of 4.4 eV is HSE06's by our DFT code. These values leave out spin–orbit coupling, which narrows the ground state's gap by 0.07 eV.", "The study in r²SCAN has these doubts. At a charge of −1, but for the move of the conduction-band bottom to HSE06's, electrons are bound hardly more deeply than in the perfect crystal, if at all, and may lie on the host. So that charge isn't counted. By this method a hole also traps itself in the perfect crystal, by 0.35 eV, so no more than the rest of its depth binds it to the defect. Whether a charge more negative than 0 is stable isn't known, since that turns on an energy that this method can't give. The hybrid ran only on its structures, so a level beside a charge of −1 isn't settled here either.", "As the Fermi level rises through the gap, the defect's charge seems to go from +1 to 0, then −1, then −2. (+1/0) lies 0.33 eV above the valence-band top and 4.06 eV below the conduction-band bottom. (0/−1) isn't settled, and came out 3.11 eV above the valence-band top and 1.29 eV below the conduction-band bottom. (−1/−2) isn't settled, and came out 3.86 eV above the valence-band top and 0.53 eV below the conduction-band bottom.", "Counting from the valence-band top, the study from r²SCAN's energies, in the same gap, has (+1/0) at 0.58 eV; (0/−1) at 3.12 eV; (−1/−2) at 3.52 eV. That study's energy at a charge of +1 isn't plain r²SCAN's, whose self-interaction tends to spread a carrier. The trapped hole's energy is taken from its orbital, as calculated in the same structure without that carrier. Not all of that study's levels are settled.", "At a charge of 0, it has 4 O at 1.92 to 2.50 Å, where Sr had 8 O at 2.47 to 2.71 Å (of which 4 O are now 2.91 to 3.36 Å away), and lies 0.7 Å off the site. At a charge of −1, with one unpaired electron and 58% of the atoms' spin on one Pt, it has 4 O at 1.95 to 2.48 Å, where Sr had 8 O at 2.47 to 2.71 Å (of which 4 O are now 2.98 to 3.34 Å away), and lies 0.7 Å off the site. At a charge of +1, with one unpaired electron and 72% of the atoms' spin on one Pt and one O, it has 4 O at 2.00 to 2.13 Å, where Sr had 8 O at 2.47 to 2.71 Å (of which 4 O are now 3.01 to 3.36 Å away), and lies 0.6 Å off the site, and one O atom has moved 0.7 Å towards the defect's site. At a charge of −2, it has 4 O at 2.16 to 2.83 Å, where Sr had 8 O at 2.47 to 2.71 Å (of which 4 O are now 2.98 to 3.19 Å away), and lies 0.3 Å off the site.", "With self-interaction taken out, the study in r²SCAN traps a hole 0.58 eV from the valence-band top, at a charge of +1. Methods can differ by half an eV or more on such a carrier, even on one structure."]}, "run_times": {"this_property": ["Our DFT code, r²SCAN single point (22 atoms, 32 k-points): 11 s on 4 vCPUs (Intel Xeon).", "Our DFT code, HSE06 single point with band energies (22 atoms, 3×3×3 k-mesh, bands at 2 k-points): 35 s on 16 vCPUs (AMD EPYC).", "Our DFT code, r²SCAN single point with band energies (22 atoms, 80 k-points, bands at 4 k-points): 19 s on 4 vCPUs (Intel Xeon).", "Our DFT code, r²SCAN DFPT Γ-point phonons, permittivity and Born charges with their ground state (22 atoms, 32 k-points, further k-points of its own for the field's response): 57 s on 16 vCPUs (Intel Xeon).", "pydefect, finite-size charge corrections, 34 runs: 2 to 6 s each on 4 vCPUs (AMD EPYC), summing to 96 s.", "Its runs, timed or not, include those on the perfect crystal, and the semilocal search for the defect's structures."]}}